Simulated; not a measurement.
{"title": "Co-reactant's ligand exchange, on hydroxylated β-Ga₂O₃(010), with 5.8 terminal OH and 5.8 bridging OH per nm²: first Sn(NMe₂)₄ binds at O–H and loses NMe₂ as HNMe₂; and in this step H₂O replaces the grafted group's NMe₂ with OH, releasing HNMe₂", "sort": "co-reactant's ligand exchange", "process": "Steps of this sort occur in a co-reactant's half-cycle of atomic layer deposition. These molecules and this surface are one of many combinations that were calculated for comparison, and need not be a working process.", "equation": "O–Sn(NMe₂)₃* + H₂O → O–Sn(NMe₂)₂(OH)* + HNMe₂", "notation": "A star marks what is bound to the surface. The atoms before a grafted atom count the surface's hydrogens that its ligands have taken, and it may be bonded to more. NMe₂ is dimethylamido.", "surface": "hydroxylated β-Ga₂O₃(010), with 5.8 terminal OH and 5.8 bridging OH per nm², carrying the product of O–H* + Sn(NMe₂)₄ → O–Sn(NMe₂)₃* + HNMe₂. As first prepared, its Sn atom was bonded to one O and one OH of the face's own", "molecules": ["Sn(NMe₂)₄, tetrakis(dimethylamido)tin (TDMASn)", "H₂O, water", "HNMe₂, dimethylamine"], "series": [{"series": "on several surfaces: first Sn(NMe₂)₄ binds at X–H and loses NMe₂ as HNMe₂; and in this step H₂O replaces the grafted group's NMe₂ with OH, releasing HNMe₂", "what_changes": "the surface", "here": "hydroxylated β-Ga₂O₃(010), with 5.8 terminal OH and 5.8 bridging OH per nm²"}, {"series": "on hydroxylated β-Ga₂O₃(010), with 5.8 terminal OH and 5.8 bridging OH per nm²: first SnL₄ binds at O–H and loses L as HL; and in this step H₂O replaces the grafted group's L with OH, releasing HL", "what_changes": "the ligand L", "here": "NMe₂"}, {"series": "on hydroxylated β-Ga₂O₃(010), with 5.8 terminal OH and 5.8 bridging OH per nm²: first a precursor of Sn binds at O–H and loses NMe₂ as HNMe₂; and in this step H₂O replaces the grafted group's NMe₂ with OH, releasing HNMe₂", "what_changes": "the rest of the precursor", "here": "Sn(NMe₂)₄"}], "method": {"slab": "The slab was cut from the bulk crystal, with 6 planes, of which the lowest 2 are held. Water was split on it, at places that were sought with the learned potential PET-MAD and ranked in r²SCAN+rVV10. Its back has the same ending, which is held too. The cell has r²SCAN+rVV10's own lattice constants. For this record DFT relaxed all but the 64 held atoms of the slab's 195 (Ga₄₈SnC₆H₄₉N₃O₈₈), in a periodic cell of 11.59 by 12.21 Å at 104° (1.37 nm²) that is 27.5 Å high.", "dft": "Plane-wave PAW DFT in our DFT code, with a cutoff of 540 eV (around which the plane waves fade out), the Γ point alone, Gaussian smearing of 0.01 eV and a dipole correction. Each gas is one molecule in a box, at the same cutoff. Structures were converged on r²SCAN+rVV10's own forces, to 0.03 eV/Å unless a doubt says otherwise, by our optimiser, in which a learned potential only chooses the next point. Each energy is then a single point with a search for lower electronic states, magnetic ones included. The values in HSE06-D3(BJ), rev-vdW-DF2, RPBE and ωB97M-V are such single points on r²SCAN+rVV10's structures, and not those methods' own minima or saddles. RPBE has no dispersion term, so can put a state that dispersion binds, as it does a large adsorbed molecule, far too high.", "search": "Paths were searched with the potential PET-MAD (PET-MAD-S 1.6, learned from r²SCAN without spin), with D3(BJ) added. From 12 choices of reacting atoms it relaxed 206 poses with the bonds half made, tried to climb from 34 of them to saddles, and drove the bonds from 20 other starts, and found 20 paths, repeats included. The choices were of these sorts: at the grafted Sn, with the molecule's hydrogen going straight to the NMe₂; at the grafted Sn, with the molecule's proton passed on by an OH bonded to one Ga; at the grafted Sn, with the molecule's proton passed on by an OH bonded to two Ga; at the grafted Sn, with the molecule's proton passed on by an OH bonded to one Ga and one Sn. A second learned potential made 169 further searches for saddles and relaxed 200 poses of the adsorbed gas. 7 of the lowest paths were then tried in DFT. The record gives one that runs downhill from the gas if there is one, and otherwise the lowest, preferring those without side reactions. Each saddle has a negative curvature in DFT, and was followed down on both sides. A lower path, or another reaction altogether, may exist. Any barrier between the gas and the path's start wasn't searched for in DFT.", "zero_point_terms": "They are harmonic, from the vibrations of 19 atoms at and around the reacting bonds, with all the others held. Each is for r²SCAN+rVV10's own states, and needn't suit a method whose value is between others.", "warnings": "The optimiser's points go through the program's interface for dynamics, which can warn of a trajectory's energy whenever the search jumps to an unrelated structure. A real change of electronic state at a given structure shows against its single point, and is then listed as a doubt."}, "known_errors": ["This sort of step missed our check against measurements. Against 4 measured apparent activation energies, of silanes with silica's OH and of water with Al–CH₃, with zero-point terms added, r²SCAN+rVV10 was off by 0.27 eV on average (31% of their mean size), and too low in 2. On the same structures the error was 0.26 eV (30%) in HSE06-D3(BJ), 0.28 eV (33%) in rev-vdW-DF2, 0.48 eV (56%) in RPBE. Of 5 differences over 0.3 eV between those cases, r²SCAN+rVV10 had the right sign in 3, and was off by 0.45 eV (55%) on average. One reference was measured in supercritical CO₂, and one is our slope through two measured rates. No barrier of a metal precursor, or on a nitride, was checked. As a rough test of energies, one molecule's ligand exchanges in r²SCAN+rVV10 released this share of a whole cycle's measured heat, which includes the film's condensation: 72% for Al₂O₃.", "In 97 random steps of this kind, searched with one potential, a second search with twice the tries found a path more than 0.1 eV lower, or one with no barrier, in 16, where barriers averaged 0.9 eV. Three slower ones hadn't ended, and neither search can find a mechanism that wasn't among its routes.", "On our structures, mostly of non-metals, VASP's single points repeated 133 of r²SCAN+rVV10's barriers to 0.008 eV on average (1% of their mean size), and 159 reaction energies to 0.012 eV (1%). A finer k-mesh moved such values by under 0.01 eV on average (under 1%), and by 0.17 eV at most.", "Energies are electronic ones, extrapolated to no smearing, with no zero-point, thermal or entropy terms and no spin–orbit coupling. They hold for this slab and coverage, and the slab's size wasn't varied for this case."], "doubts": ["Some of these results are doubtful; see the notes after them."], "reacting_bonds": {"site_and_mechanism": "at the grafted Sn, with the molecule's hydrogen going straight to the NMe₂", "bonds_to_form": ["H197–N170", "Sn168–O196"], "bonds_to_break": ["O196–H197"], "bonds_free_to_break_or_stay": ["Sn168–N170"]}, "outcome": "One saddle was found on the path. The path's largest rise is from the path's end to the products apart.", "values": [{"quantity": "barrier", "definition": "The energy of the saddle less that of the adsorbed complex. The path itself starts 0.07 eV above the latter, and no barrier between those two was calculated.", "eV": {"r²SCAN+rVV10": 0.36, "HSE06-D3(BJ)": 0.49, "rev-vdW-DF2": 0.36, "RPBE": 0.48, "ωB97M-V": 0.56}, "agreement": "The slab's 4 methods with dispersion span 0.20 eV, or 56% of r²SCAN+rVV10's value.", "zero_point_term_to_add_eV": {"r²SCAN+rVV10": -0.08}}, {"quantity": "saddle's energy from the gas", "definition": "The energy of the saddle less that of the reactants apart. It's negative where the saddle lies below the gas's level.", "eV": {"r²SCAN+rVV10": -0.49, "HSE06-D3(BJ)": -0.29, "rev-vdW-DF2": -0.39, "RPBE": 0.21, "ωB97M-V": -0.25}, "agreement": "The slab's 4 methods with dispersion agree on the sign, and span 0.24 eV, or 49% of r²SCAN+rVV10's value. RPBE, without dispersion, has the opposite sign to r²SCAN+rVV10.", "zero_point_term_to_add_eV": {"r²SCAN+rVV10": 0.04}}, {"quantity": "reverse barrier", "definition": "The energy of the saddle less that of the path's end.", "eV": {"r²SCAN+rVV10": 0.56, "HSE06-D3(BJ)": 0.58, "rev-vdW-DF2": 0.54, "RPBE": 0.75, "ωB97M-V": 0.67}, "agreement": "The slab's 4 methods with dispersion span 0.13 eV, or 23% of r²SCAN+rVV10's value.", "zero_point_term_to_add_eV": {"r²SCAN+rVV10": -0.16}}, {"quantity": "largest rise", "definition": "Each method's own largest rise from one state to a later one, between the reactants and the products, among the states that it calculated. In r²SCAN+rVV10 it's from the path's end to the products apart.", "eV": {"r²SCAN+rVV10": 0.66, "HSE06-D3(BJ)": 0.49, "rev-vdW-DF2": 0.54, "RPBE": 0.48, "ωB97M-V": 0.56}, "agreement": "The slab's 4 methods with dispersion span 0.17 eV, or 26% of r²SCAN+rVV10's value.", "zero_point_term_to_add_eV": {"r²SCAN+rVV10": -0.11}}, {"quantity": "adsorption energy", "definition": "The energy of the adsorbed complex less that of the reactants apart. It's negative where the gas binds, before it reacts. Only places near the reacting sites were searched.", "eV": {"r²SCAN+rVV10": -0.85, "HSE06-D3(BJ)": -0.77, "rev-vdW-DF2": -0.75, "RPBE": -0.28, "ωB97M-V": -0.82}, "agreement": "The slab's 4 methods with dispersion agree on the sign, and span 0.10 eV, or 12% of r²SCAN+rVV10's value. RPBE, without dispersion, has the same sign as r²SCAN+rVV10.", "zero_point_term_to_add_eV": {"r²SCAN+rVV10": 0.12}}, {"quantity": "reaction energy", "definition": "The energy of the products apart less that of the reactants apart. It's negative where the step releases energy. The surface after was relaxed from this path's end, and may not be in its lowest form.", "eV": {"r²SCAN+rVV10": -0.39, "HSE06-D3(BJ)": -0.4, "rev-vdW-DF2": -0.38, "RPBE": -1.03, "ωB97M-V": -0.38}, "agreement": "The slab's 4 methods with dispersion agree on the sign, and span 0.02 eV, or 5% of r²SCAN+rVV10's value. RPBE, without dispersion, has the same sign as r²SCAN+rVV10.", "zero_point_term_to_add_eV": {"r²SCAN+rVV10": 0.09}}, {"quantity": "reaction energy to the lowest product found", "definition": "The same equation's energy, to the lowest product of a separate search over sites and conformers, which a learned potential proposed and DFT relaxed. No path to that product was calculated. This case's series take this value. Its route or site, before it relaxed: at the grafted Sn, with the molecule's proton passed on by an OH bonded to one Ga and one Sn. In it O152 is bonded to H197, Ga125 and Sn168; Sn168 is bonded to O135, N170, O154, O152, O196 and N188; O196 is bonded to H198, Ga126 and Sn168; H197 is bonded to O152. The surface has also rebuilt (Ga116–O137 formed, and Ga116–O154 and Ga125–O154 parted), which the value includes.", "eV": {"r²SCAN+rVV10": -0.52, "HSE06-D3(BJ)": -0.53, "rev-vdW-DF2": -0.52, "RPBE": -1.38, "ωB97M-V": -0.43}, "agreement": "The slab's 4 methods with dispersion agree on the sign, and span 0.10 eV, or 19% of r²SCAN+rVV10's value. RPBE, without dispersion, has the same sign as r²SCAN+rVV10."}, {"quantity": "reaction energy before anything leaves", "definition": "The energy of the path's end less that of the reactants apart.", "eV": {"r²SCAN+rVV10": -1.05, "HSE06-D3(BJ)": -0.87, "rev-vdW-DF2": -0.93, "RPBE": -0.54, "ωB97M-V": -0.93}, "agreement": "The slab's 4 methods with dispersion agree on the sign, and span 0.18 eV, or 17% of r²SCAN+rVV10's value. RPBE, without dispersion, has the same sign as r²SCAN+rVV10.", "zero_point_term_to_add_eV": {"r²SCAN+rVV10": 0.2}}, {"quantity": "desorption energy of what leaves", "definition": "The energy of the products apart less that of the path's end. It includes the surface's relaxation afterwards, and no barrier to it was searched for.", "eV": {"r²SCAN+rVV10": 0.66, "HSE06-D3(BJ)": 0.47, "rev-vdW-DF2": 0.54, "RPBE": -0.48, "ωB97M-V": 0.55}, "agreement": "The slab's 4 methods with dispersion agree on the sign, and span 0.19 eV, or 29% of r²SCAN+rVV10's value. RPBE, without dispersion, has the opposite sign to r²SCAN+rVV10.", "zero_point_term_to_add_eV": {"r²SCAN+rVV10": -0.11}}], "rate_constants": {"about": "log₁₀ of rates in s⁻¹ over one saddle at one site, by harmonic transition-state theory. Each takes its method's energies, and r²SCAN+rVV10's quantum vibrations of the atoms that the zero-point terms cover, with those under 50 cm⁻¹ raised to that. The spread is that of the methods with dispersion. It isn't the whole error, since tunnelling, other paths, anharmonic motion and the other atoms' entropy are left out. None is given where a barrier is too low for the theory, or from a molecule that the method binds by under 3kT. They haven't been checked against measurements, and aren't rates of growth or etching.", "tables": [{"of": "From the gas over the saddle. It's for a free site and an ideal gas at 1 Torr, and holds while adsorbed molecules mostly desorb again. None is given where they would mostly fill the site.", "rates": [{"celsius": 100, "log10_per_second": {"r²SCAN+rVV10": null, "HSE06-D3(BJ)": 5.0, "rev-vdW-DF2": null, "RPBE": -1.6, "ωB97M-V": 4.6}}, {"celsius": 200, "log10_per_second": {"r²SCAN+rVV10": null, "HSE06-D3(BJ)": 4.2, "rev-vdW-DF2": null, "RPBE": -1.1, "ωB97M-V": 3.8}}, {"celsius": 300, "log10_per_second": {"r²SCAN+rVV10": null, "HSE06-D3(BJ)": 3.6, "rev-vdW-DF2": 4.5, "RPBE": -0.7, "ωB97M-V": 3.3}}, {"celsius": 400, "log10_per_second": {"r²SCAN+rVV10": 4.8, "HSE06-D3(BJ)": 3.2, "rev-vdW-DF2": 4.0, "RPBE": -0.4, "ωB97M-V": 3.0}, "spread_in_decades": 1.8}]}, {"of": "From the adsorbed complex over the saddle. The molecule can desorb instead, so this doesn't rank gases by how readily they react. Another stretch of the step rises by more than this barrier, so the whole step can be slower.", "rates": [{"celsius": 100, "log10_per_second": {"r²SCAN+rVV10": 8.3, "HSE06-D3(BJ)": 6.6, "rev-vdW-DF2": 8.3, "RPBE": 6.6, "ωB97M-V": 5.6}, "spread_in_decades": 2.7}, {"celsius": 200, "log10_per_second": {"r²SCAN+rVV10": 9.0, "HSE06-D3(BJ)": 7.7, "rev-vdW-DF2": 9.1, "RPBE": 7.7, "ωB97M-V": 6.9}, "spread_in_decades": 2.2}, {"celsius": 300, "log10_per_second": {"r²SCAN+rVV10": 9.5, "HSE06-D3(BJ)": 8.4, "rev-vdW-DF2": 9.5, "RPBE": 8.4, "ωB97M-V": 7.8}, "spread_in_decades": 1.7}, {"celsius": 400, "log10_per_second": {"r²SCAN+rVV10": 9.9, "HSE06-D3(BJ)": 8.9, "rev-vdW-DF2": 9.9, "RPBE": null, "ωB97M-V": 8.4}, "spread_in_decades": 1.5}]}, {"of": "Backwards from the path's end over the saddle. The molecule can desorb instead, so this doesn't rank gases by how readily they react.", "rates": [{"celsius": 100, "log10_per_second": {"r²SCAN+rVV10": 7.0, "HSE06-D3(BJ)": 6.7, "rev-vdW-DF2": 7.3, "RPBE": null, "ωB97M-V": 5.5}, "spread_in_decades": 1.8}, {"celsius": 200, "log10_per_second": {"r²SCAN+rVV10": 8.2, "HSE06-D3(BJ)": 8.0, "rev-vdW-DF2": 8.5, "RPBE": null, "ωB97M-V": 7.0}, "spread_in_decades": 1.5}, {"celsius": 300, "log10_per_second": {"r²SCAN+rVV10": 9.0, "HSE06-D3(BJ)": 8.8, "rev-vdW-DF2": 9.2, "RPBE": null, "ωB97M-V": 8.0}, "spread_in_decades": 1.2}, {"celsius": 400, "log10_per_second": {"r²SCAN+rVV10": 9.5, "HSE06-D3(BJ)": 9.4, "rev-vdW-DF2": 9.7, "RPBE": null, "ωB97M-V": 8.7}, "spread_in_decades": 1.0}]}]}, "notes": ["The first path began above the adsorbed complex, and had its top at +0.50 eV from the reactants apart in r²SCAN+rVV10. So the potential also drove the step's bonds from that complex, and DFT tried the lowest of those paths. This record gives the second path. The first's last energy is -0.27 eV."], "states": {"about": "All of these are r²SCAN+rVV10's, unless a key names another method. An atom's number is its place in the cell, and a bonded neighbour is any atom within about 1.3 times the sum of the covalent radii, which at a saddle can be a mere contact. Energies count from the surface before the step, with any arriving gas far away. An imaginary wavenumber is from DFT's curvature along a direction that the optimiser's model gave, so its size is a lower limit. Stiff vibrations are the harmonic ones above 1300 cm⁻¹, of the atoms around the reacting bonds alone. A slab's gap and edges are those of the whole thin slab at its k-points, surface states and underside included, so they aren't the material's own. Where a molecule has no bound empty level, its LUMO is a state of its box. The dipole is the whole cell's, and is positive where its positive end is on top.", "in_order": [{"state": "the surface before the step", "is": "a minimum", "lengths_Å": {"Sn168–N170": 2.05}, "bonded_neighbours_Å": {"Sn168": "O135 2.03, O152 2.05, N170 2.05, N179 2.15, N188 2.22", "N170": "C171 1.45, C169 1.45, Sn168 2.05"}, "bader_charges_e": {"Sn168": 2.31, "N170": -1.23}, "gap_eV": {"r²SCAN+rVV10": 2.15, "HSE06-D3(BJ)": 3.18}, "band_edges_from_the_vacuum_eV": {"r²SCAN+rVV10": {"highest_filled": -5.01, "lowest_empty": -2.86}, "HSE06-D3(BJ)": {"highest_filled": -5.66, "lowest_empty": -2.49}}, "dipole_e_Å": 0.39}, {"state": "the arriving gas", "is": "a molecule of H₂O", "lengths_Å": {"O196–H197": 0.96}, "stiff_vibrations_per_cm": [1642, 3811, 3913], "bonded_neighbours_Å": {"O196": "H197 0.96, H198 0.96", "H197": "O196 0.96"}, "bader_charges_e": {"O196": -1.13, "H197": 0.57}, "homo_lumo_gap_eV": {"r²SCAN+rVV10": 7.22, "HSE06-D3(BJ)": 7.97}}, {"state": "the adsorbed complex", "is": "a minimum off the path, the lowest that was found with the gas whole, which may lie at another site", "energy_eV": -0.85, "lengths_Å": {"O196–H197": 0.98, "O196–H160": 1.83, "H198–O137": 1.89}, "bonded_neighbours_Å": {"O137": "H148 0.96, Ga125 1.90", "H160": "O154 0.98", "O196": "H198 0.98, H197 0.98", "H197": "O196 0.98", "H198": "O196 0.98"}, "bader_charges_e": {"O137": -1.26, "H160": 0.62, "O196": -1.24, "H197": 0.61, "H198": 0.61, "sum over the atoms from the gas": -0.01}, "gap_eV": {"r²SCAN+rVV10": 2.1, "HSE06-D3(BJ)": 3.12}, "dipole_e_Å": 0.33}, {"state": "the path's start", "is": "a minimum", "energy_eV": -0.78, "lengths_Å": {"H197–N170": 1.94, "Sn168–O196": 3.74, "O196–H197": 0.98, "Sn168–N170": 2.09}}, {"state": "the saddle", "is": "a saddle", "energy_eV": -0.49, "lengths_Å": {"H197–N170": 1.37, "Sn168–O196": 2.34, "O196–H197": 1.15, "Sn168–N170": 2.21}, "angles_deg": {"O196–H197–N170": 148, "Sn168–N170–H197": 75, "H197–O196–Sn168": 72, "N170–Sn168–O196": 64}, "imaginary_wavenumber_per_cm": 650, "bonded_neighbours_Å": {"Sn168": "O135 2.05, O152 2.05, O196 2.34, N179 2.18, N170 2.21, N188 2.23", "N170": "C171 1.45, C169 1.46, Sn168 2.21", "O196": "H198 1.00, H197 1.15, Sn168 2.34", "H197": "O196 1.15"}, "bader_charges_e": {"Sn168": 2.33, "N170": -1.21, "O196": -1.28, "H197": 0.57}, "gap_eV": {"r²SCAN+rVV10": 2.94, "HSE06-D3(BJ)": 3.95}, "dipole_e_Å": 0.57}, {"state": "the path's end", "is": "a minimum", "energy_eV": -1.05, "lengths_Å": {"H197–N170": 1.02, "Sn168–O196": 2.06, "O196–H197": 2.03, "Sn168–N170": 2.5}, "bonded_neighbours_Å": {"Sn168": "O135 2.05, O196 2.06, O152 2.07, N179 2.14, N188 2.23, N170 2.50", "N170": "H197 1.02, C171 1.47, C169 1.47, Sn168 2.50", "O196": "H198 0.98, Sn168 2.06", "H197": "N170 1.02"}, "bader_charges_e": {"Sn168": 2.34, "N170": -1.1, "O196": -1.27, "H197": 0.41}, "gap_eV": {"r²SCAN+rVV10": 3.0, "HSE06-D3(BJ)": 3.99}, "dipole_e_Å": 0.84}, {"state": "the surface after the step", "is": "a minimum", "lengths_Å": {"Sn168–O196": 1.98}, "stiff_vibrations_per_cm": [3280, 3709, 3719], "bonded_neighbours_Å": {"Sn168": "O196 1.98, O135 2.05, O152 2.06, N179 2.06, N188 2.20", "O196": "H198 0.97, Sn168 1.98"}, "bader_charges_e": {"Sn168": 2.37, "O196": -1.22}, "gap_eV": {"r²SCAN+rVV10": 2.38, "HSE06-D3(BJ)": 3.4}, "band_edges_from_the_vacuum_eV": {"r²SCAN+rVV10": {"highest_filled": -5.7, "lowest_empty": -3.32}, "HSE06-D3(BJ)": {"highest_filled": -6.35, "lowest_empty": -2.96}}, "dipole_e_Å": 0.04, "other_bonds_since_the_reactants": "Ga126–N179 parted"}, {"state": "the leaving gas", "is": "a molecule of C₂H₇N", "lengths_Å": {"H197–N170": 1.01}, "bonded_neighbours_Å": {"N170": "H197 1.01, C169 1.45, C171 1.45", "H197": "N170 1.01"}, "bader_charges_e": {"N170": -1.03, "H197": 0.34}, "homo_lumo_gap_eV": {"r²SCAN+rVV10": 5.15, "HSE06-D3(BJ)": 5.6}}]}, "structures": {"about": "Positions in Å of the reacting groups and the atoms that hold them, with the vacuum along +z. The slab is periodic in its plane, so two bonded atoms may be printed a cell apart. The minima and saddles are r²SCAN+rVV10's.", "the path's start": "O135 5.93 5.96 15.59; O152 4.60 3.87 16.85; Sn168 5.76 5.42 17.53; C169 4.01 4.14 19.72; N170 4.71 5.37 19.33; C171 5.36 5.95 20.50; H172 3.30 4.38 20.53; H173 4.69 3.36 20.10; H174 3.45 3.73 18.89; H175 5.98 6.81 20.22; H176 6.01 5.23 21.02; H177 4.61 6.30 21.22; N179 7.60 4.36 17.74; N188 5.81 7.65 17.54; O196 2.24 6.46 18.27; H197 3.08 6.26 18.74; H198 1.88 5.56 18.10", "the saddle": "O135 5.85 5.96 15.64; O152 4.60 3.83 16.91; Sn168 5.68 5.44 17.61; C169 4.59 3.91 20.15; N170 5.10 5.21 19.73; C171 5.76 5.89 20.83; H172 3.83 4.04 20.93; H173 5.38 3.27 20.56; H174 4.13 3.39 19.31; H175 6.16 6.85 20.51; H176 6.58 5.30 21.25; H177 5.04 6.08 21.64; N179 7.58 4.37 17.70; N188 5.85 7.66 17.60; O196 3.47 6.02 18.13; H197 4.01 5.79 19.11; H198 2.82 5.28 17.97", "the path's end": "O135 5.83 5.98 15.65; O152 4.58 3.82 16.92; Sn168 5.55 5.50 17.63; C169 4.35 3.93 20.29; N170 5.05 5.20 20.06; C171 5.85 5.60 21.22; H172 3.67 4.00 21.14; H173 5.08 3.14 20.49; H174 3.79 3.65 19.40; H175 6.33 6.56 21.04; H176 6.63 4.85 21.41; H177 5.23 5.67 22.12; N179 7.39 4.43 17.86; N188 5.87 7.71 17.62; O196 3.61 6.09 18.01; H197 4.33 5.90 19.89; H198 2.98 5.34 17.97"}, "notes_on_the_results": {"doubts": ["The search met a form of the surface 0.61 eV below the one that it began from, and energies count from the lower. A state that doesn't share that form may be too high by about as much."]}, "run_times": ["search for the lowest product with the learned potential PET-MAD and D3(BJ), 2 runs (198 to 205 atoms): 870 to 1,160 s each on 16 vCPUs (AMD EPYC).", "first guesses at the step's saddles with the learned potential PET-MAD and D3(BJ), 3 runs (198 to 205 atoms): 870 to 1,435 s each on 16 vCPUs (AMD EPYC, Intel Xeon).", "relaxations with a learned potential, and not DFT, 4 runs (188 to 198 atoms): 51 to 69 s each on one shared H100.", "checks of the proposed structures with the learned potential PET-MAD and D3(BJ), 4 runs (198 to 205 atoms): 79 to 620 s each on 8 vCPUs (AMD EPYC, Intel Xeon).", "r²SCAN+rVV10 relaxation in our DFT code, with the learned potential PET-MAD choosing the steps, 22 runs (168 to 198 atoms): 45 to 385 s each on 16 vCPUs (AMD EPYC, Intel Xeon).", "r²SCAN+rVV10 single point in our DFT code, with a search for lower electronic states, 31 runs (168 to 198 atoms): 79 to 297 s each on 16 vCPUs (AMD EPYC, Intel Xeon, Intel Xeon 6975P-C).", "r²SCAN+rVV10 relaxation of a molecule in our DFT code, with the learned potential PET-MAD choosing the steps (37 atoms): 37 s on 16 vCPUs (AMD EPYC).", "r²SCAN+rVV10 single point of a molecule in our DFT code, with a search for lower electronic states (37 atoms): 30 s on 16 vCPUs (AMD EPYC).", "relaxations with the learned potential PET-MAD and D3(BJ), 2 runs (188 to 195 atoms): 258 to 313 s each on 16 vCPUs (AMD EPYC, Intel Xeon).", "search for the step's paths with the learned potential PET-MAD and D3(BJ), 2 runs (198 atoms): 13,000 to 24,402 s each on 16 vCPUs (AMD EPYC, Intel Xeon).", "searches for saddles and their ends with a learned potential, and not DFT, 6 runs (198 atoms): 30 to 1,293 s each on one shared H100.", "turning groups about their bonds, with no energies, 2 runs: 5 to 6 s each on 4 vCPUs (AMD EPYC, Intel Xeon).", "r²SCAN+rVV10 relaxation of a molecule in our DFT code, with the learned potential PET-MAD choosing the steps, 6 runs (3 to 10 atoms): 12 to 71 s each on 8 vCPUs (AMD EPYC, Intel Xeon).", "r²SCAN+rVV10 single point of a molecule in our DFT code, with a search for lower electronic states, 6 runs (3 to 10 atoms): 15 to 83 s each on 8 vCPUs (AMD EPYC, Intel Xeon).", "r²SCAN+rVV10 search for saddles and their ends in our DFT code, with the learned potential PET-MAD choosing the steps, 3 runs (198 atoms): 941 to 2,098 s each on 16 vCPUs (AMD EPYC, Intel Xeon).", "rev-vdW-DF2 single point in our DFT code, with a search for lower electronic states, 2 runs (188 to 195 atoms): 84 to 187 s each on 16 vCPUs (AMD EPYC, Intel Xeon).", "RPBE single point in our DFT code, with a search for lower electronic states, 2 runs (188 to 195 atoms): 67 to 291 s each on 16 vCPUs (Intel Xeon).", "HSE06-D3(BJ) single point in our DFT code, with a search for lower electronic states, 2 runs (188 to 195 atoms): 19 to 33 s each on one H100.", "ωB97M-V single point in our DFT code, with a search for lower electronic states, 2 runs (188 to 195 atoms): 37 to 38 s each on one H100.", "rev-vdW-DF2 single point of a molecule in our DFT code, with a search for lower electronic states, 3 runs (3 to 10 atoms): 11 to 17 s each on 8 vCPUs (AMD EPYC).", "RPBE single point of a molecule in our DFT code, with a search for lower electronic states, 3 runs (3 to 10 atoms): 6 to 8 s each on 8 vCPUs (AMD EPYC).", "HSE06-D3(BJ) single point of a molecule in our DFT code, with a search for lower electronic states, 3 runs (3 to 10 atoms): 12 to 19 s each on 8 vCPUs (AMD EPYC).", "ωB97M-V single point of a molecule in our DFT code, with a search for lower electronic states, 3 runs (3 to 10 atoms): 34 to 45 s each on 8 vCPUs (AMD EPYC).", "rev-vdW-DF2 single points on 4 structures in our DFT code, with a search for lower electronic states, 3 runs (198 atoms): 276 to 812 s each on 16 vCPUs (AMD EPYC, Intel Xeon).", "RPBE single points on 4 structures in our DFT code, with a search for lower electronic states, 3 runs (198 atoms): 181 to 258 s each on 16 vCPUs (AMD EPYC, Intel Xeon 6975P-C).", "HSE06-D3(BJ) single points on 4 structures in our DFT code, with a search for lower electronic states, 3 runs (198 atoms): 67 to 71 s each on one H100.", "ωB97M-V single points on 4 structures in our DFT code, with a search for lower electronic states, 3 runs (198 atoms): 157 to 175 s each on one H100.", "r²SCAN+rVV10 force constants by finite differences in our DFT code, 13 runs (188 to 198 atoms): 523 to 2,513 s each on 16 vCPUs (AMD EPYC, Intel Xeon, Intel Xeon 6975P-C).", "r²SCAN+rVV10 force constants by finite differences in our DFT code, 3 runs (3 to 10 atoms): 35 to 143 s each on 8 vCPUs (AMD EPYC).", "search for paths from the adsorbed complex with the learned potential PET-MAD and D3(BJ) (198 atoms): 3,543 s on 8 vCPUs (AMD EPYC).", "r²SCAN+rVV10 search for a saddle in our DFT code, with the learned potential PET-MAD choosing the steps (198 atoms): 222 s on 16 vCPUs (Intel Xeon 6975P-C)."]}